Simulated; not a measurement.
{"step": "Mo(NH3)(CO)4* → Mo(NH2)(CO)4* + H*", "face": "β-Mo₂N(001)", "about": "Part of a network of reactions for the thermal atomic layer deposition of Mo2N on itself. The slab was cut from the crystal at rev-vdW-DF2's lattice (a = 4.244, c = 7.987 Å), and is 10.3 Å thick, with its lowest 67% of atoms held and Mo and N outermost. In rev-vdW-DF2 it had the lowest surface energy of 12 endings with the film's own formula, of 8 low-index faces that aren't polar, each in its smallest cell. In rev-vdW-DF2's tests of this slab with Cl, CO and an adatom, a finer k-mesh than the energies' moved an energy of adsorption by up to 0.03 eV (1.3%), a wider cell (where the site was the same) by 0.01 eV (0.4%), and more held layers by 0.01 eV (0.6%), where the percentages are of those energies' mean size. In rev-vdW-DF2 3.5% of the bulk crystal's phonon modes are imaginary, down to 125i cm⁻¹, so it may distort, though this slab didn't. By that functional's static energies this ending would take up more N wherever the film is stable, so a lone fragment here binds to a face that would probably be partly covered. Vibrations are taken on a rigid slab, so by the reduced mass the stretch of a bond to one of its N, other than H's, can be a quarter or more too low. The film is taken to be this form of the crystal, though it may grow in another, or be amorphous.", "method": "Plane-wave PAW DFT in our DFT code. rev-vdW-DF2 made the structures and vibrations, from starts that learned potentials proposed, and r²SCAN+rVV10, optB88-vdW and RPBE are single points on those structures. optB88-vdW is close kin to rev-vdW-DF2, so their agreement shows little, and RPBE has no dispersion, so it binds large fragments too weakly. A star marks what is adsorbed. Each fragment is alone in its cell on a clean face, where a film that grows is crowded and rough. Energies are electronic, with no zero-point energy unless they say so. The slab is Mo108N54, with its lowest 108 atoms held, in a cell of 1.62 nm² by 27.5 Å, with a dipole correction. Its k-mesh is 2×2 shifted for structures and 2×2 shifted for energies, which are extrapolated from a Gaussian smearing of 0.2 eV. Each energy had a search for lower electronic states. rev-vdW-DF2's also tested for a magnet, and the other methods have spin only where it found one. Wavenumbers are with the slab held still, so by the reduced mass the stretch of a bond to one of its atoms is too low, by up to about half where that atom is much the lighter. Reactants and products are each at their lowest found, and apart, from runs that aren't among those timed here. Atoms count as bonded within 1.22 times the sum of their covalent radii plus 0.1 Å, and hollows of different stacking aren't told apart.", "search": "The learned potential PET-MAD began 18 scans and 40 guesses with the bonds half made, and refined the lowest, which it also tried at 24 other places. Another learned potential climbed from 32 copies of the lowest tops. DFT tried 2 of the lowest paths, and a lower one may exist. Moves between sites and conformers are taken to be faster than the step. One calculator jumped between all these structures, which is the likely cause of any warning on its trajectory's energy.", "known_errors": ["Against 15 barriers of small molecules on Ru, Rh, Ir and NiAl, derived from measurements (three are those of functionals that match molecular beams, one of them RPBE), the mean absolute error was 0.41 eV (46% of the mean size) in rev-vdW-DF2, 0.50 (55%) in r²SCAN+rVV10, 0.35 (39%) in optB88-vdW and 0.16 (18%) in RPBE. On average rev-vdW-DF2 put the 7 from the gas 0.56 eV (77%) too low, the 5 splittings on the surface 0.29 eV (31%) too low and the 3 recombinations 0.28 eV (22%) too high. In rev-vdW-DF2, 29 differences between them of over 0.2 eV (0.87 on average) were 58% off, and 86% had the right sign. So rev-vdW-DF2 missed our pass mark (0.2 eV and 25%, with differences under 50% off and 85% right in sign). RPBE met it. Trends between faces are barely tested. No measured case had a halogen, a precursor or a large ligand, or was on Mo or a silicide.", "In all 26 whole reactions that were checked against tabulated enthalpies (of metal halides, carbonyls and RuO₄), all four methods put the way from the gaseous precursor to the film too far uphill, by a mean 1.6 to 1.9 eV a molecule (47% to 57% of the mean size). Their spread doesn't show this error, and how it's shared among the steps is unknown.", "A random 162 steps were searched again on PET-MAD alone, about three times as hard and from another seed. In rev-vdW-DF2 its top was over 0.1 eV lower (about 14% of a typical barrier) in 24, and that much higher in 11. Only 10 of the lower ones were converged saddles that lead to the products, and those were at most 0.5 eV lower.", "As a test of the program alone, VASP made r²SCAN+rVV10 single points on the same structures for 1099 steps of smaller fragments without spin. Its barriers differed from our DFT code's by a mean 0.004 eV (0.6% of their mean size), and by at most 0.03."], "outcome": "The top is a saddle that was converged on DFT's forces, with a negative curvature along its mode. DFT relaxations from its two sides gave the structures before and after it. Those could stop at 0.05 eV/Å, so either may be a shelf and no true minimum.", "top_above_the_reactants_eV": {"rev-vdW-DF2": 1.12, "r²SCAN+rVV10": 1.21, "optB88-vdW": 1.11, "RPBE": 1.12, "range": "0.10 eV, 9% of their mean size (0.10 eV without RPBE)"}, "reaction_energy_eV": {"rev-vdW-DF2": -0.56, "r²SCAN+rVV10": -0.6, "optB88-vdW": -0.56, "RPBE": -0.49, "range": "0.11 eV, 20% of their mean size (0.04 eV without RPBE)", "signs": "agree"}, "rates": {"about": "By transition-state theory, at kT/h over the highest in free energy of the top and the two sides, with no tunnelling, diffusion or count of equivalent paths. Where two fragments meet, a constant is per site, and is to be multiplied by both coverages. The adsorbate's atoms vibrate harmonically on a rigid slab, with imaginary modes and those under 50 cm⁻¹ raised to that, which understates the entropy of what is loosely bound.", "°C": [200, 300, 400], "forward": {"rev-vdW-DF2_zero_point_change_to_the_top_eV": -0.16, "rev-vdW-DF2_prefactor_over_the_top_at_300_°C_per_s": "1.4e+12", "log10_rate_constant_per_s": {"rev-vdW-DF2": [1.9, 3.7, 5.0], "r²SCAN+rVV10": [0.9, 2.9, 4.3], "optB88-vdW": [2.0, 3.8, 5.1], "RPBE": [2.0, 3.8, 5.0], "range": [1.1, 0.9, 0.8], "range_without_RPBE": [1.1, 0.9, 0.8]}}, "backward": {"rev-vdW-DF2_zero_point_change_to_the_top_eV": -0.01, "rev-vdW-DF2_prefactor_over_the_top_at_300_°C_per_s": "2.2e+13", "log10_rate_constant_per_s": {"rev-vdW-DF2": [-4.6, -1.4, 0.8], "r²SCAN+rVV10": [-5.9, -2.5, -0.1], "optB88-vdW": [-4.4, -1.3, 0.9], "RPBE": [-3.7, -0.7, 1.4], "range": [2.2, 1.8, 1.5], "range_without_RPBE": [1.5, 1.2, 1.0]}}}, "in_rev-vdW-DF2": {"apart": {"Mo(NH3)(CO)4*": "Mo to 4 Mo and 1 N; C to 3 Mo (×2); O to 2 Mo (×2)", "Mo(NH2)(CO)4*": "Mo to 4 Mo and 1 N; C to 4 Mo; O to 1 Mo (×2); C to 1 Mo (×2); N to 1 Mo", "H*": "H to 4 Mo"}, "along_the_path": {"before": {"eV_against_the_top_on_the_structures_mesh": -0.85, "parting_N10–H13_Å": 1.03, "bonded": "Mo to 3 Mo and 1 N; C to 4 Mo; O to 1 Mo (×2); C to 2 Mo"}, "top": {"eV_against_the_top_on_the_structures_mesh": 0.0, "parting_N10–H13_Å": 1.37, "bonded": "Mo to 3 Mo and 1 N; C to 1 Mo (×2); C to 4 Mo; O to 1 Mo (×2); N to 1 Mo; H to 1 Mo"}, "after": {"eV_against_the_top_on_the_structures_mesh": -1.49, "parting_N10–H13_Å": 2.88, "bonded": "Mo to 4 Mo and 1 N; C to 1 Mo (×2); C to 4 Mo; O to 1 Mo (×2); N to 1 Mo; H to 4 Mo"}}, "at_the_top": {"bonds_to_the_slab_Å": {"Mo1–N(s)": [2.21], "Mo1–Mo(s)": [2.81, 2.91, 3.38], "C2–Mo(s)": [2.62], "C6–Mo(s)": [2.12, 2.25, 2.28, 2.32], "O7–Mo(s)": [2.25], "C8–Mo(s)": [2.43], "O9–Mo(s)": [2.26], "N10–Mo(s)": [2.38], "H13–Mo(s)": [1.93]}, "own_bonds_Å": {"Mo1–C2": 1.99, "C2–O3": 1.17, "Mo1–C4": 2.01, "C4–O5": 1.16, "Mo1–O7": 2.25, "C6–O7": 1.37, "Mo1–C8": 1.95, "C8–O9": 1.22, "Mo1–N10": 2.44}, "bader_charge_e": -1.7, "bader_charges_e": {"Mo1": 1.43, "C2": 0.64, "O3": -1.12, "C4": 0.84, "O5": -1.1, "C6": -0.27, "O7": -1.07, "C8": 0.46, "O9": -1.18, "N10": -1.09}, "work_function_eV": {"clean": 4.16, "with_it": 4.45}, "d_band_centre_of_the_bonded_atoms_when_clean_eV": -0.32, "largest_move_of_a_slab_atom_Å": 0.2, "wavenumbers_cm-1": "1241i 46 55 58 104 121 136 146 153 163 204 244 258 317 327 358 397 412 429 432 439 455 460 477 525 530 532 564 588 846 966 1040 1389 1521 1554 1850 1978 3316 3398", "structure_Å": "Mo1 0.00 0.00 1.93; C2 1.81 -0.68 2.39; O3 2.79 -1.05 2.93; C4 -0.02 0.51 3.87; O5 0.00 0.86 4.97; C6 -2.37 1.43 0.72; O7 -2.18 0.54 1.75; C8 0.83 1.75 1.74; O9 1.54 2.74 1.86; N10 -0.81 -2.30 2.03; H11 -1.67 -2.11 2.56; H12 -0.25 -2.94 2.61; H13 -1.57 -3.07 1.20; Mo(s) -0.37 1.58 -0.36; N(s) -0.32 -0.57 -0.18; Mo(s) -2.54 -0.45 -0.24; Mo(s) 1.86 -0.60 -0.22; Mo(s) -4.47 1.56 -0.24; Mo(s) -2.48 3.47 -0.21; Mo(s) 1.81 3.57 -0.22; Mo(s) -0.41 -2.68 -0.29"}}, "notes": ["Whatever has over nine atoms other than H is in a wider cell than the rest. Each energy is taken against its own cell's clean slab."], "doubts": ["Some of these results are doubtful; see the notes after them."], "notes_on_the_results": {"doubts": ["Mo(NH2)(CO)4* has a ligand that touches its Mo only by another atom than the usual C, which is 2.97 Å away."]}, "run_times": ["a search for a fragment's poses with the learned potential PET-MAD (175 atoms): 3,369 s on 16 vCPUs (Intel Xeon).", "a search for a step's saddles with the learned potential PET-MAD (175 atoms): 6,799 s on 16 vCPUs (Intel Xeon).", "rev-vdW-DF2 search for a saddle and its ends in our DFT code, with the learned potential PET-MAD choosing the steps, 2 runs (175 atoms): 3,632 to 8,829 s each on 16 vCPUs (AMD EPYC, Intel Xeon).", "rev-vdW-DF2 relaxation of a slab in our DFT code (162 atoms): 446 s on 16 vCPUs (Intel Xeon).", "rev-vdW-DF2 single point on a slab in our DFT code, with a search for lower electronic states, 3 runs (162 to 175 atoms): 73 to 1,113 s each on 16 vCPUs (AMD EPYC, Intel Xeon).", "r²SCAN+rVV10 single point on a slab in our DFT code, with a search for lower electronic states, 2 runs (162 to 175 atoms): 229 to 340 s each on 16 vCPUs (AMD EPYC).", "optB88-vdW single point on a slab in our DFT code, with a search for lower electronic states, 2 runs (162 to 175 atoms): 88 to 120 s each on 16 vCPUs (AMD EPYC, Intel Xeon).", "RPBE single point on a slab in our DFT code, with a search for lower electronic states, 2 runs (162 to 175 atoms): 68 to 182 s each on 16 vCPUs (AMD EPYC, Intel Xeon).", "searches for saddles and their ends with a learned potential, and not DFT (175 atoms): 27 s on one shared H100.", "rev-vdW-DF2 force constants of an adsorbate by finite differences in our DFT code, 3 runs (175 atoms): 2,301 to 2,903 s each on 16 vCPUs (Intel Xeon)."]}